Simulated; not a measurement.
{"formula": "Rb2MnSnS4", "space_group": "I-4", "property": "relaxed structure and formation energy", "method": {"name": "r²SCAN+rVV10", "program": "dft"}, "notes": ["A learned potential took the relaxation's first steps, and DFT finished it. No distortion of lower symmetry was looked for, except any that an order of spins or orbitals brings, so the crystal may be unstable against one.", "The values with spin–orbit coupling rest on a further run, with no atom moved and the spins started along c. All the others leave it out.", "The hull is built from a list of measured and predicted phases of these elements, in the same method. Most of those were relaxed by a learned potential and then loosely by DFT, which in a few left the potential's cell as it was.", "In our tests the cohesive energies of 22 transition metals missed by 0.4 eV per atom on average, and a compound carries its elements' errors in proportion.", "A label such as Rb1 counts that element's sites, in the structure's order.", "Our list of phases has no other structure of this formula, so none was compared.", "Its gap is called direct or indirect in the zone of the magnetic cell, which is twice as large as the crystal's primitive cell and folds its bands.", "Without a U, the gap in r²SCAN+rVV10 of a compound with moments on an open d shell can be several times too narrow.", "r²SCAN+rVV10 can choose the wrong magnetic order, or give one to a crystal that really has none."], "values": {"formation_energy_eV_per_atom": -1.103, "energy_above_hull_meV_per_atom": 21, "cohesive_energy_eV_per_atom": 3.72, "band_gap_eV": 1.81, "gap_is_direct": false, "least_direct_gap_eV": 1.87, "density_g_per_cm3": 3.45, "volume_Å3_per_atom": 28.42, "magnetic_order": "antiferromagnetic", "kind_of_order_is_decided_in_this_method": true, "net_moment_μB_per_formula_unit": 0.0, "formation_energy_with_spin_orbit_eV_per_atom": -1.102, "band_gap_with_spin_orbit_eV": 1.81, "dimensions_of_bonding": 3, "is_polar": false, "nearest_neighbours_Å": {"Mn–S": 2.4, "Sn–S": 2.41, "Rb–S": 3.23}, "neighbours": {"Rb1": "8 S (4 at 3.23 and 4 at 3.98 Å)", "Rb2": "8 S (4 at 3.40 and 4 at 3.68 Å) [distorted RbS₈ triangular dodecahedron]", "Mn": "4 S at 2.40 Å [MnS₄, with angles of 98 and 135°]", "Sn": "4 S at 2.41 Å [SnS₄ tetrahedron, angles 104 to 121°]", "S": "1 Mn at 2.40 Å, 1 Sn at 2.41 Å (Mn–S–Sn 123°) and 4 Rb at 3.23 to 3.98 Å"}, "lowest_mixture_of_other_formulas": [{"formula": "Rb2Mn3S4", "space_group": "Ibam", "share_of_atoms": 0.375, "formation_energy_eV_per_atom": -1.315, "structure_is_from": "the Materials Project"}, {"formula": "Rb2Sn2S5", "space_group": "C2/c", "share_of_atoms": 0.375, "formation_energy_eV_per_atom": -0.938, "structure_is_by_analogy": true}, {"formula": "Rb2SnS3", "space_group": "P-1", "share_of_atoms": 0.25, "formation_energy_eV_per_atom": -1.118, "structure_is_by_analogy": true}], "energy_above_that_mixture_meV_per_atom": 21}, "structure": {"cell": {"a": 7.343, "c": 8.434}, "sites": [["Rb", "2a", 0, 0, 0], ["Rb", "2c", 0, 0.5, 0.25], ["Mn", "2b", 0, 0, 0.5], ["Sn", "2d", 0, 0.5, 0.75], ["S", "8g", 0.1534, 0.2602, 0.6086]], "relaxed_in": "r²SCAN+rVV10", "before_relaxation": {"source": "a calculated one from the Alexandria database", "space_group": "I-4", "cell": {"a": 7.36, "c": 8.904}, "sites": [["Rb", "2a", 0, 0, 0], ["Rb", "2c", 0, 0.5, 0.25], ["Mn", "2b", 0, 0, 0.5], ["Sn", "2d", 0, 0.5, 0.75], ["S", "8g", 0.1489, 0.258, 0.6094]]}}, "notes_on_the_results": {"notes": ["Through its 4 S, Mn shares corners with 4 Sn. Through its 4 S, Sn shares corners with 4 Mn. That count leaves out Rb.", "The formation energy is relative to bcc Rb, antiferromagnetic δ-Mn (lower in r²SCAN+rVV10 than its usual form), grey Sn and orthorhombic S₈."], "on_the_method": {"known_error": "On compounds with a large volume per atom in our tests, it missed measured formation enthalpies by 0.06 eV per atom and volumes by 1.7% on average. Its competing phases and elements may have used any of our builds. Put on one zero, their energies agreed within 0.13 meV per atom in nine of ten, but about one magnetic run in fifty ended in another state."}}, "run_times": {"relaxation_and_ground_state": ["The learned potential PET-OMat, first guess at the structure, which DFT may not use (8 atoms): 9 s on 4 vCPUs (AMD EPYC).", "r²SCAN+rVV10 single point, 5 runs (spin-polarised): from 7 s (8 atoms, 45 k-points, light settings) to 14 s (8 atoms, 4×4×4 k-mesh) on 4 vCPUs (Intel Xeon), summing to 53 s.", "r²SCAN+rVV10 single point, 4 runs (spin-polarised): from 6 s (16 atoms, 32 k-points, light settings) to 17 s (16 atoms, 96 k-points) on 16 vCPUs (Intel Xeon), summing to 43 s.", "r²SCAN+rVV10 relaxation (8 atoms, 4×4×4 k-mesh, spin-polarised, 5 steps): 10 s on 16 vCPUs (Intel Xeon).", "r²SCAN+rVV10 single point with band energies, 4 runs (16 atoms, spin-polarised): from 8 s (96 k-points, bands at 6 k-points) to 32 s (96 k-points, bands at 37 k-points) on 16 vCPUs, summing to 73 s.", "r²SCAN+rVV10+SOC single point with band energies (16 atoms, 3×3×3 k-mesh, bands at 11 k-points): 15 s on 16 vCPUs (Intel Xeon).", "Together these used 42 vCPU-minutes."]}}